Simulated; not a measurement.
{"material": "amorphous SiO₂/largely crystalline HfO₂ with an oxide layer of 75% Ge and 25% Nb", "family": "dipole layers between amorphous silica and largely crystalline hafnia", "design": {"dopant": "Nb", "codopant": "Ge", "share": 75}, "added_cations_1e14_per_cm2": {"Ge": 5.44, "Nb": 1.81}, "method": "Learned potentials made this structure. NEP89 quenched the two films, and PET-MAD relaxed them, and then, with every mass set to 25 u, melted the middle of the stack at 5000 K, held it at 3200 K for 4.5 ps, cooled it to 1400 K in 9 ps and then to 100 K, and relaxed it. r²SCAN at 500 eV (PAW, Γ point, dipole correction) then relaxed it for up to 12 steps, towards 0.12 eV/Å. Atoms tagged 0 stayed where the potentials put them, and those tagged 2 moved as one body. The undoped stacks' and crystalline oxides' values were calculated beforehand in the DFT code, with the same PAW files. A threshold shift is the vacuum step of a blank, which is the same stack with a layer of HfO₂, less this stack's.", "check_against_measurements": "This method missed its check: for six elements, differences between mean shifts were 0.32 V off, where 0.25 was allowed and predicting no change gives 0.44. That supports a large change's direction, and not its size. The other quantities are unchecked. No measured shift was compared for Ge. No measured shift was compared for Nb.", "limits": "There is no silicon channel, gate metal or fixed charge, and the layer was put at the interface by hand. The potentials have no explicit long-range electrostatics. PET-MAD's energies favour large dipoles more than r²SCAN's do, so it probably exaggerates differences between layers. The slab's free faces can set its gap. The melt's height is fixed by an assumed volume for each oxide, which the added thickness mostly repeats.", "note": "This is one small glass. Its step scatters from glass to glass by 0.6 to 1.2 V, depending on the layer, so only the mean of many is a prediction. A state's shares are as the DFT code divides it among the atoms, and another division would give other shares.", "zero_of_the_shifts": "The blank only adds HfO₂ to HfO₂, which should shift nothing, yet its vacuum step lies 0.26 ± 0.05 V from that of the stack with no layer, for an unknown cause. So the zero of these shifts is unsure by about that much, and those from the blank were mostly more negative than the measured ones. This layer's mean shift is negative from the blank and positive from the stack with no layer, so the calculation doesn't show which way it moves a threshold.", "threshold_shift_of_all_cells_V": {"mean": -0.084, "standard_error": 0.078, "cells": 128, "mean_from_the_stack_with_no_layer": 0.18}, "r2SCAN": {"vacuum_step_hafnia_less_silica_eV": -1.543, "slab_gap_eV": 3.252, "highest_filled_state_shares": {"O": 0.93, "Si": 0.07, "Hf": 0.0, "Ge": 0.0, "Nb": 0.0}, "lowest_empty_state_shares": {"O": 0.34, "Si": 0.01, "Hf": 0.05, "Ge": 0.02, "Nb": 0.58}, "threshold_shift_V": -0.279, "largest_force_left_eV_per_angstrom": 0.082, "dopants": {"Ge": {"effective_coordination_number": 4.39, "oxygen_bond_angstrom": 1.782, "share_of_its_oxygens_on_Si": 0.0, "share_of_its_oxygens_on_Hf": 0.83}, "Nb": {"effective_coordination_number": 4.72, "oxygen_bond_angstrom": 1.918, "share_of_its_oxygens_on_Si": 0.22, "share_of_its_oxygens_on_Hf": 0.33}}, "Si_O_Si_bridges": 46, "oxygens_on_one_Si": 3, "O_O_bonds": 0}, "structure_from_the_learned_potentials": {"cell_angstrom": [10.5, 10.5, 29.0], "elements": "O O Si O O O O O O Si Si Si Si O O Si O Si O O O Si Si O O Si O O Si O O O O Si O Si Si O O Si O O O O O O O O Si O O O Si O O O O Si Si Si Si O Si Si O O O O O Si O O Hf O O Hf O Hf Hf O O O Hf Hf O O Hf O Hf O Hf O O O Hf O Hf O O O O O Hf O O O O O O O O O O O O O O O O Hf O O Hf Hf O O O Hf O O Hf Hf O O O Hf O O Hf Hf O Hf Hf Hf O Ge Ge Ge O O O Ge O Ge O O O Nb O O Ge O O Nb O O O O O", "tags": "1100100101001000111011101110101010011110011010010110010101100001001110102121212121212111222222121111122122221112111121111112112222112222122121221111111111111111111111111", "positions_angstrom": [[0.596, 2.94, 12.281], [4.366, 8.447, 9.722], [0.344, 5.976, 6.027], [9.718, 9.804, 5.216], [3.277, 1.648, 7.941], [4.152, 6.838, 7.714], [7.251, 0.693, 5.1], [9.268, 4.402, 10.928], [0.529, 8.757, 7.335], [6.913, 9.859, 11.098], [0.458, 9.596, 8.707], [3.5, 6.407, 6.287], [5.79, 5.845, 12.16], [6.832, 5.11, 6.577], [0.654, 3.058, 7.759], [5.507, 4.121, 6.446], [6.821, 10.376, 9.572], [9.424, 8.393, 10.852], [7.891, 5.586, 8.937], [6.113, 8.684, 7.72], [1.873, 2.416, 10.064], [4.373, 2.414, 8.65], [8.454, 5.668, 10.438], [4.323, 5.068, 5.83], [0.11, 8.848, 11.872], [1.542, 9.488, 11.411], [6.418, 6.011, 13.657], [5.189, 3.599, 7.954], [0.638, 2.077, 9.054], [5.562, 2.706, 5.574], [7.101, 5.866, 11.26], [8.28, 10.356, 7.304], [7.666, 0.474, 11.94], [6.818, 10.139, 7.987], [4.544, 0.043, 5.184], [1.844, 2.102, 11.671], [4.726, 2.939, 11.736], [5.448, 9.598, 11.729], [9.578, 9.227, 9.474], [5.759, 1.071, 5.737], [3.595, 9.379, 7.334], [6.489, 6.97, 16.425], [4.848, 2.416, 10.191], [9.48, 6.137, 6.957], [3.265, 2.54, 12.278], [8.721, 3.647, 7.308], [3.735, 7.748, 5.325], [1.623, 9.285, 9.793], [0.486, 8.895, 5.7], [9.854, 2.094, 10.123], [9.561, 6.823, 10.584], [1.92, 6.02, 6.505], [4.563, 8.34, 8.138], [8.544, 2.664, 12.645], [1.916, 9.595, 5.256], [4.919, 4.529, 11.872], [0.292, 7.362, 5.131], [4.342, 8.475, 11.329], [7.322, 1.659, 12.951], [8.717, 0.44, 5.832], [3.476, 9.358, 5.706], [0.119, 4.393, 5.549], [10.071, 3.192, 6.543], [9.668, 2.975, 11.505], [9.642, 1.796, 5.83], [0.574, 0.648, 8.331], [2.891, 8.788, 11.954], [1.568, 0.526, 11.89], [3.417, 4.828, 18.019], [8.234, 5.179, 7.444], [7.873, 8.573, 11.286], [5.866, 0.78, 7.333], [6.628, 5.849, 22.373], [10.2, 5.419, 20.279], [4.879, 6.963, 22.082], [8.592, 3.87, 19.815], [6.626, 4.476, 23.845], [4.872, 4.405, 19.671], [1.38, 3.186, 23.473], [7.291, 10.345, 17.468], [3.13, 4.477, 23.844], [8.537, 2.071, 18.709], [8.379, 8.436, 23.469], [2.946, 4.262, 16.059], [1.381, 9.691, 21.886], [1.77, 10.477, 15.921], [6.586, 1.502, 18.432], [6.358, 5.731, 20.277], [3.127, 5.849, 22.371], [3.128, 9.726, 23.845], [10.129, 0.603, 22.369], [10.128, 4.479, 23.846], [3.129, 2.036, 23.9], [6.629, 7.286, 23.898], [1.218, 9.482, 19.76], [1.38, 4.44, 21.889], [9.999, 6.758, 18.588], [1.18, 5.657, 18.255], [2.129, 2.771, 14.994], [8.381, 7.973, 18.262], [4.743, 4.463, 15.344], [8.377, 4.441, 21.89], [8.379, 3.185, 23.473], [6.69, 0.319, 20.185], [10.129, 2.038, 23.897], [3.128, 7.285, 23.896], [4.879, 1.714, 22.083], [10.129, 7.289, 23.897], [2.916, 2.361, 17.315], [8.423, 5.366, 18.528], [9.788, 6.923, 16.434], [8.377, 9.69, 21.885], [3.181, 0.297, 20.342], [0.078, 2.997, 19.533], [0.09, 2.1, 16.932], [10.061, 0.426, 20.298], [8.378, 6.965, 22.082], [3.176, 5.711, 20.243], [6.505, 3.135, 19.738], [8.43, 9.487, 19.668], [9.263, 10.124, 15.55], [5.445, 9.418, 15.626], [6.794, 6.801, 18.596], [6.628, 0.6, 22.372], [10.108, 8.222, 20.086], [6.646, 8.36, 19.986], [10.128, 9.729, 23.839], [1.38, 8.436, 23.469], [4.878, 9.687, 21.888], [1.38, 1.717, 22.082], [0.346, 9.201, 16.287], [1.561, 4.362, 19.768], [4.88, 4.438, 21.887], [6.629, 2.036, 23.899], [6.629, 9.727, 23.844], [4.879, 8.433, 23.471], [4.67, 0.568, 18.459], [8.378, 1.717, 22.081], [3.128, 0.6, 22.373], [2.881, 6.902, 18.303], [1.378, 6.966, 22.08], [4.878, 9.43, 19.818], [10.128, 5.851, 22.373], [4.88, 3.185, 23.471], [5.846, 5.033, 17.945], [10.242, 1.4, 18.558], [6.114, 4.204, 16.389], [1.629, 1.666, 16.204], [4.794, 7.067, 11.933], [7.205, 1.055, 14.455], [1.568, 5.384, 15.237], [4.999, 7.95, 16.361], [7.692, 8.353, 14.634], [0.326, 6.523, 15.007], [6.121, 2.542, 16.842], [1.213, 8.174, 17.985], [4.935, 7.917, 18.225], [7.418, 10.04, 15.556], [7.627, 4.741, 15.724], [3.463, 7.149, 16.335], [3.16, 1.473, 18.913], [9.439, 6.089, 13.975], [0.905, 8.119, 14.721], [7.785, 6.457, 14.83], [5.876, 2.277, 12.634], [1.544, 0.727, 18.657], [9.935, 10.103, 18.132], [3.02, 8.386, 19.757], [3.238, 2.976, 19.89]]}, "structure_after_r2SCAN": {"cell_angstrom": [10.5, 10.5, 29.0], "elements": "O O Si O O O O O O Si Si Si Si O O Si O Si O O O Si Si O O Si O O Si O O O O Si O Si Si O O Si O O O O O O O O Si O O O Si O O O O Si Si Si Si O Si Si O O O O O Si O O Hf O O Hf O Hf Hf O O O Hf Hf O O Hf O Hf O Hf O O O Hf O Hf O O O O O Hf O O O O O O O O O O O O O O O O Hf O O Hf Hf O O O Hf O O Hf Hf O O O Hf O O Hf Hf O Hf Hf Hf O Ge Ge Ge O O O Ge O Ge O O O Nb O O Ge O O Nb O O O O O", "tags": "1100100101001000111011101110101010011110011010010110010101100001001110102121212121212111222222121111122122221112111121111112112222112222122121221111111111111111111111111", "positions_angstrom": [[0.599, 2.896, 12.291], [4.376, 8.458, 9.72], [0.344, 5.976, 6.027], [9.718, 9.804, 5.216], [3.286, 1.636, 7.954], [4.152, 6.838, 7.714], [7.251, 0.693, 5.1], [9.369, 4.42, 10.895], [0.529, 8.757, 7.335], [6.929, 9.882, 11.112], [0.458, 9.596, 8.707], [3.5, 6.407, 6.287], [5.847, 5.846, 12.184], [6.832, 5.11, 6.577], [0.654, 3.058, 7.759], [5.507, 4.121, 6.446], [6.838, 10.369, 9.576], [9.441, 8.422, 10.865], [7.903, 5.579, 8.952], [6.113, 8.684, 7.72], [1.87, 2.437, 10.058], [4.371, 2.421, 8.66], [8.507, 5.673, 10.442], [4.323, 5.068, 5.83], [0.134, 8.885, 11.875], [1.58, 9.482, 11.397], [6.36, 5.98, 13.732], [5.189, 3.599, 7.954], [0.638, 2.078, 9.052], [5.562, 2.706, 5.574], [7.205, 5.853, 11.352], [8.28, 10.356, 7.304], [7.657, 0.509, 11.959], [6.818, 10.139, 7.987], [4.544, 0.043, 5.184], [1.867, 2.108, 11.66], [4.743, 2.957, 11.733], [5.458, 9.617, 11.732], [9.58, 9.246, 9.481], [5.759, 1.071, 5.737], [3.595, 9.379, 7.334], [6.473, 7.02, 16.642], [4.861, 2.41, 10.196], [9.48, 6.137, 6.957], [3.268, 2.606, 12.273], [8.721, 3.647, 7.308], [3.735, 7.748, 5.325], [1.63, 9.272, 9.782], [0.486, 8.895, 5.7], [9.855, 2.08, 10.124], [9.585, 6.855, 10.582], [1.92, 6.02, 6.505], [4.563, 8.34, 8.138], [8.528, 2.717, 12.62], [1.916, 9.595, 5.256], [4.979, 4.543, 11.831], [0.292, 7.362, 5.131], [4.374, 8.477, 11.326], [7.327, 1.697, 12.973], [8.717, 0.44, 5.832], [3.476, 9.358, 5.706], [0.119, 4.393, 5.549], [10.071, 3.192, 6.543], [9.682, 2.977, 11.497], [9.642, 1.796, 5.83], [0.574, 0.648, 8.331], [2.909, 8.743, 11.944], [1.664, 0.521, 11.863], [3.356, 4.791, 18.259], [8.234, 5.179, 7.444], [7.901, 8.608, 11.33], [5.866, 0.78, 7.333], [6.631, 5.823, 22.657], [10.176, 5.396, 20.569], [4.882, 6.937, 22.366], [8.561, 3.872, 20.071], [6.629, 4.45, 24.129], [4.866, 4.404, 19.937], [1.383, 3.16, 23.757], [7.204, 10.454, 17.49], [3.133, 4.451, 24.128], [8.519, 2.074, 18.96], [8.382, 8.41, 23.753], [2.886, 4.173, 16.326], [1.384, 9.665, 22.17], [1.712, 10.401, 16.211], [6.579, 1.504, 18.628], [6.356, 5.724, 20.549], [3.13, 5.823, 22.654], [3.131, 9.7, 24.129], [10.132, 0.577, 22.653], [10.132, 4.453, 24.13], [3.132, 2.01, 24.184], [6.632, 7.26, 24.182], [1.251, 9.463, 20.05], [1.383, 4.414, 22.173], [9.977, 6.759, 18.899], [1.172, 5.698, 18.589], [2.103, 2.688, 15.203], [8.367, 7.998, 18.584], [4.656, 4.516, 15.602], [8.38, 4.415, 22.174], [8.382, 3.159, 23.756], [6.705, 0.311, 20.408], [10.132, 2.011, 24.181], [3.131, 7.259, 24.179], [4.882, 1.688, 22.366], [10.132, 7.262, 24.181], [2.869, 2.3, 17.548], [8.405, 5.368, 18.794], [9.806, 6.984, 16.776], [8.38, 9.664, 22.169], [3.177, 0.282, 20.614], [0.069, 2.993, 19.77], [0.07, 2.064, 17.173], [10.059, 0.407, 20.582], [8.381, 6.939, 22.365], [3.183, 5.672, 20.523], [6.493, 3.14, 19.971], [8.457, 9.467, 20.011], [9.205, 10.054, 15.72], [5.404, 9.455, 15.767], [6.77, 6.839, 18.874], [6.631, 0.574, 22.656], [10.129, 8.218, 20.398], [6.63, 8.347, 20.307], [10.131, 9.703, 24.122], [1.383, 8.41, 23.753], [4.881, 9.661, 22.172], [1.383, 1.691, 22.366], [0.255, 9.144, 16.562], [1.551, 4.354, 20.054], [4.883, 4.412, 22.171], [6.632, 2.01, 24.182], [6.632, 9.701, 24.128], [4.882, 8.407, 23.755], [4.66, 0.584, 18.73], [8.381, 1.69, 22.365], [3.131, 0.574, 22.657], [2.867, 6.911, 18.541], [1.381, 6.94, 22.364], [4.894, 9.443, 20.09], [10.131, 5.825, 22.657], [4.883, 3.159, 23.755], [5.785, 5.113, 18.213], [10.218, 1.388, 18.81], [6.024, 4.282, 16.652], [1.587, 1.597, 16.421], [4.874, 7.075, 11.901], [7.243, 1.119, 14.492], [1.471, 5.335, 15.646], [4.991, 8.025, 16.595], [7.592, 8.35, 14.754], [0.259, 6.49, 15.332], [6.017, 2.627, 17.131], [1.203, 8.203, 18.288], [4.977, 8.019, 18.454], [7.365, 10.101, 15.631], [7.52, 4.781, 15.934], [3.45, 7.228, 16.62], [3.135, 1.462, 19.166], [9.376, 6.069, 14.301], [0.863, 8.07, 14.998], [7.652, 6.471, 14.978], [5.868, 2.29, 12.658], [1.515, 0.704, 18.952], [9.835, 10.117, 18.386], [3.047, 8.36, 20.026], [3.222, 2.959, 20.141]]}, "run_times": ["melt and quench of 2 cells with the learned potential PET-MAD, 64 runs (169 atoms): 3,325 to 6,371 s each on 4 vCPUs (AMD EPYC, Intel Xeon).", "r²SCAN relaxation, 128 runs (169 atoms): 109 to 1,990 s each on 16 vCPUs (AMD EPYC, Intel Xeon).", "HSE06 single point, 4 runs (169 atoms): 419 to 728 s each on 16 vCPUs (AMD EPYC, Intel Xeon)."]}